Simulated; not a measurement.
{"step": "Ru(cyclo[C(CH(CH3)2)CHCHC(CH2)CHCH])(tmm)* → Ru(tmm)* + cyclo[C(CH(CH3)2)CHCHC(CH2)CHCH]*", "abbreviations": {"tmm": "trimethylenemethane, C4H6"}, "face": "Ru(0001)", "about": "Part of a network of reactions for the thermal atomic layer deposition of Ru on itself. The slab was cut from the crystal at rev-vdW-DF2's lattice (a = 2.711, c = 4.276 Å), and is 6.4 Å thick, with its lowest 50% of atoms held. In rev-vdW-DF2's tests of this slab with Cl, CO and an adatom, a finer k-mesh than the energies' moved an energy of adsorption by up to 0.01 eV (0.5%), a wider cell (where the site was the same) by 0.01 eV (0.6%), and more held layers by 0.07 eV (3.3%), where the percentages are of those energies' mean size.", "method": "Plane-wave PAW DFT in our DFT code. rev-vdW-DF2 made the structures and vibrations, from starts that learned potentials proposed, and r²SCAN+rVV10, optB88-vdW and RPBE are single points on those structures. optB88-vdW is close kin to rev-vdW-DF2, so their agreement shows little, and RPBE has no dispersion, so it binds large fragments too weakly. A star marks what is adsorbed. Each fragment is alone in its cell on a clean face, where a film that grows is crowded and rough. Energies are electronic, with no zero-point energy unless they say so. The slab is Ru100, with its lowest 50 atoms held, in a cell of 1.59 nm² by 25 Å, with a dipole correction. Its k-mesh is 2×2 shifted for structures and 3×3 shifted for energies, which are extrapolated from a Gaussian smearing of 0.2 eV. Each energy had a search for lower electronic states. rev-vdW-DF2's also tested for a magnet, and the other methods have spin only where it found one. Wavenumbers are with the slab held still, so by the reduced mass the stretch of a bond to one of its atoms is too low, by up to about half where that atom is much the lighter. Reactants and products are each at their lowest found, and apart, from runs that aren't among those timed here. Atoms count as bonded within 1.22 times the sum of their covalent radii plus 0.1 Å, and hollows of different stacking aren't told apart.", "search": "The learned potential PET-MAD began 32 scans, and refined the lowest, which it also tried at 24 other places. Another learned potential climbed from 32 copies of the lowest tops. DFT tried 3 of the lowest paths, and a lower one may exist. Moves between sites and conformers are taken to be faster than the step. One calculator jumped between all these structures, which is the likely cause of any warning on its trajectory's energy.", "known_errors": ["Against 15 barriers of small molecules on Ru, Rh, Ir and NiAl, derived from measurements (three are those of functionals that match molecular beams, one of them RPBE), the mean absolute error was 0.41 eV (46% of the mean size) in rev-vdW-DF2, 0.50 (55%) in r²SCAN+rVV10, 0.35 (39%) in optB88-vdW and 0.16 (18%) in RPBE. On average rev-vdW-DF2 put the 7 from the gas 0.56 eV (77%) too low, the 5 splittings on the surface 0.29 eV (31%) too low and the 3 recombinations 0.28 eV (22%) too high. In rev-vdW-DF2, 29 differences between them of over 0.2 eV (0.87 on average) were 58% off, and 86% had the right sign. So rev-vdW-DF2 missed our pass mark (0.2 eV and 25%, with differences under 50% off and 85% right in sign). RPBE met it. Trends between faces are barely tested. No measured case had a halogen, a precursor or a large ligand, or was on Mo or a silicide.", "In all 26 whole reactions that were checked against tabulated enthalpies (of metal halides, carbonyls and RuO₄), all four methods put the way from the gaseous precursor to the film too far uphill, by a mean 1.6 to 1.9 eV a molecule (47% to 57% of the mean size). Their spread doesn't show this error, and how it's shared among the steps is unknown.", "A random 162 steps were searched again on PET-MAD alone, about three times as hard and from another seed. In rev-vdW-DF2 its top was over 0.1 eV lower (about 14% of a typical barrier) in 24, and that much higher in 11. Only 10 of the lower ones were converged saddles that lead to the products, and those were at most 0.5 eV lower.", "As a test of the program alone, VASP made r²SCAN+rVV10 single points on the same structures for 1099 steps of smaller fragments without spin. Its barriers differed from our DFT code's by a mean 0.004 eV (0.6% of their mean size), and by at most 0.03."], "outcome": "The top is a saddle that was converged on DFT's forces, with a negative curvature along its mode. DFT relaxations from its two sides gave the structures before and after it. Those could stop at 0.05 eV/Å, so either may be a shelf and no true minimum.", "top_above_the_reactants_eV": {"rev-vdW-DF2": 0.63, "r²SCAN+rVV10": 0.67, "optB88-vdW": 0.42, "RPBE": 0.66, "range": "0.25 eV, 42% of their mean size (0.25 eV without RPBE)"}, "reaction_energy_eV": {"rev-vdW-DF2": -0.28, "r²SCAN+rVV10": -0.3, "optB88-vdW": -0.29, "RPBE": -0.34, "range": "0.06 eV, 20% of their mean size (0.02 eV without RPBE)", "signs": "agree"}, "rates": {"about": "By transition-state theory, at kT/h over the highest in free energy of the top and the two sides, with no tunnelling, diffusion or count of equivalent paths. Where two fragments meet, a constant is per site, and is to be multiplied by both coverages. The adsorbate's atoms vibrate harmonically on a rigid slab, with imaginary modes and those under 50 cm⁻¹ raised to that, which understates the entropy of what is loosely bound.", "°C": [200, 300, 400], "forward": {"rev-vdW-DF2_zero_point_change_to_the_top_eV": 0.11, "rev-vdW-DF2_prefactor_over_the_top_at_300_°C_per_s": "1.3e+12", "log10_rate_constant_per_s": {"rev-vdW-DF2": [4.3, 5.7, 6.6], "r²SCAN+rVV10": [3.8, 5.3, 6.3], "optB88-vdW": [6.6, 7.5, 8.2], "RPBE": [4.0, 5.4, 6.4], "range": [2.8, 2.2, 1.9], "range_without_RPBE": [2.8, 2.2, 1.9]}}, "backward": {"rev-vdW-DF2_zero_point_change_to_the_top_eV": 0.08, "rev-vdW-DF2_prefactor_over_the_top_at_300_°C_per_s": "2.2e+12", "log10_rate_constant_per_s": {"rev-vdW-DF2": [1.8, 3.7, 5.0], "r²SCAN+rVV10": [1.2, 3.1, 4.5], "optB88-vdW": [4.0, 5.5, 6.5], "RPBE": [0.9, 2.9, 4.3], "range": [3.1, 2.6, 2.2], "range_without_RPBE": [2.8, 2.4, 2.0]}}}, "in_rev-vdW-DF2": {"apart": {"Ru(cyclo[C(CH(CH3)2)CHCHC(CH2)CHCH])(tmm)*": "Ru to 4 Ru; C to 1 Ru (×8); C to 2 Ru (×2)", "Ru(tmm)*": "Ru to 4 Ru; C to 1 Ru; C to 3 Ru; C to 2 Ru", "cyclo[C(CH(CH3)2)CHCHC(CH2)CHCH]*": "C to 1 Ru (×5)"}, "along_the_path": {"before": {"eV_against_the_top_on_the_structures_mesh": -0.32, "parting_Ru1–C12_Å": 2.3, "bonded": "Ru to 4 Ru; C to 1 Ru (×10)"}, "top": {"eV_against_the_top_on_the_structures_mesh": 0.0, "parting_Ru1–C12_Å": 3.27, "bonded": "Ru to 3 Ru; C to 1 Ru (×8)"}, "after": {"eV_against_the_top_on_the_structures_mesh": -0.02, "parting_Ru1–C12_Å": 3.44, "bonded": "Ru to 3 Ru; C to 1 Ru (×8)"}}, "at_the_top": {"bonds_to_the_slab_Å": {"Ru1–Ru(s)": [2.35, 2.39, 2.43], "C6–Ru(s)": [2.2], "C9–Ru(s)": [2.22], "C12–Ru(s)": [2.22], "C16–Ru(s)": [2.15], "C18–Ru(s)": [2.36], "C20–Ru(s)": [2.19], "C31–Ru(s)": [2.38], "C33–Ru(s)": [2.15]}, "own_bonds_Å": {"Ru1–C2": 2.12, "C2–C5": 1.46, "C5–C6": 1.45, "C5–C9": 1.44, "C12–C15": 1.44, "C15–C16": 1.45, "C16–C18": 1.44, "C18–C20": 1.47, "C20–C21": 1.54, "C21–C23": 1.52, "C21–C27": 1.53, "C20–C31": 1.45, "C15–C33": 1.45, "C31–C33": 1.46}, "bader_charge_e": -0.89, "bader_charges_e": {"Ru1": 0.12, "C2": -0.2, "C5": -0.02, "C6": -0.16, "C9": -0.16, "C12": -0.15, "C15": -0.05, "C16": -0.12, "C18": -0.14, "C20": -0.09, "C21": 0.08, "C23": 0.01, "C27": 0.02, "C31": -0.12, "C33": -0.12}, "work_function_eV": {"clean": 5.29, "with_it": 4.01}, "d_band_centre_of_the_bonded_atoms_when_clean_eV": -1.46, "largest_move_of_a_slab_atom_Å": 0.2, "wavenumbers_cm-1": "53i 67 74 87 92 98 109 115 125 166 193 197 238 277 299 307 310 331 338 343 358 387 395 425 427 434 449 471 496 553 561 567 600 619 639 684 688 697 746 764 782 832 840 848 858 866 875 883 892 936 954 957 962 989 1009 1010 1021 1045 1055 1102 1114 1167 1211 1223 1265 1271 1271 1294 1299 1314 1320 1352 1373 1384 1387 1391 1407 1409 1420 1428 1438 1439 1452 2695 2847 2869 2874 2951 2953 2966 2981 2982 2996 3002 3008 3016 3032 3039 3042 3050 3062 3071", "structure_Å": "Ru1 0.00 0.00 1.68; C2 1.61 -0.28 3.03; H3 1.24 0.45 3.78; H4 1.61 -1.30 3.41; C5 2.90 0.15 2.48; C6 3.98 -0.79 2.25; H7 3.82 -1.79 2.67; H8 4.98 -0.40 2.49; C9 3.14 1.55 2.25; H10 2.43 2.26 2.71; H11 4.18 1.86 2.38; C12 -2.88 1.44 2.30; H13 -3.07 0.42 2.66; H14 -1.99 1.91 2.73; C15 -4.03 2.29 2.17; C16 -3.87 3.73 2.18; H17 -2.93 4.14 2.55; C18 -5.02 4.59 2.08; H19 -4.85 5.63 2.37; C20 -6.39 4.08 2.25; C21 -7.26 4.83 3.28; H22 -6.67 4.77 4.22; C23 -7.47 6.31 2.98; H24 -7.91 6.82 3.85; H25 -6.56 6.85 2.68; H26 -8.24 6.44 2.17; C27 -8.62 4.19 3.56; H28 -9.22 4.14 2.63; H29 -8.54 3.18 3.98; H30 -9.18 4.80 4.27; C31 -6.51 2.64 2.14; H32 -7.45 2.19 2.48; C33 -5.37 1.74 2.14; H34 -5.51 0.75 2.59; Ru(s) -1.52 -0.98 0.05; Ru(s) 1.43 -0.94 0.01; Ru(s) -0.01 1.69 0.05; Ru(s) 4.04 -0.87 0.06; Ru(s) 2.72 1.52 0.07; Ru(s) -2.71 1.48 0.09; Ru(s) -4.04 3.91 0.05; Ru(s) -6.84 3.86 0.12; Ru(s) -5.45 1.48 0.00"}}, "notes": ["Whatever has over nine atoms other than H is in a wider cell than the rest. Each energy is taken against its own cell's clean slab."], "doubts": ["Some of these results are doubtful; see the notes after them."], "notes_on_the_results": {"doubts": ["Ru(cyclo[C(CH(CH3)2)CHCHC(CH2)CHCH])(tmm)* has a ring that lies on the slab, and holds its Ru by only one carbon, so it's well on the way to splitting."]}, "run_times": ["a search for a fragment's poses with the learned potential PET-MAD (134 atoms): 1,701 s on 16 vCPUs (AMD EPYC).", "a search for a step's saddles with the learned potential PET-MAD (134 atoms): 2,263 s on 16 vCPUs (AMD EPYC).", "rev-vdW-DF2 search for a saddle and its ends in our DFT code, with the learned potential PET-MAD choosing the steps, 2 runs (134 atoms): 1,703 to 2,574 s each on 16 vCPUs (AMD EPYC).", "rev-vdW-DF2 relaxation of a slab in our DFT code (100 atoms): 82 s on 16 vCPUs (AMD EPYC).", "rev-vdW-DF2 single point on a slab in our DFT code, with a search for lower electronic states, 3 runs (100 to 134 atoms): 47 to 1,386 s each on 16 vCPUs (AMD EPYC).", "r²SCAN+rVV10 single point on a slab in our DFT code, with a search for lower electronic states, 2 runs (100 to 134 atoms): 266 to 765 s each on 16 vCPUs (AMD EPYC).", "optB88-vdW single point on a slab in our DFT code, with a search for lower electronic states, 2 runs (100 to 134 atoms): 78 to 194 s each on 16 vCPUs (AMD EPYC).", "RPBE single point on a slab in our DFT code, with a search for lower electronic states, 2 runs (100 to 134 atoms): 54 to 180 s each on 16 vCPUs (AMD EPYC).", "searches for saddles and their ends with a learned potential, and not DFT (134 atoms): 41 s on one shared H100.", "rev-vdW-DF2 force constants of an adsorbate by finite differences in our DFT code, 6 runs (134 atoms): 1,372 to 2,603 s each on 16 vCPUs (AMD EPYC, Intel Xeon)."]}